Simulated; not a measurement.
{"formula": "CaSb2S4", "space_group": "C2", "property": "spin–orbit splittings at the band edges", "method": {"name": "r²SCAN with spin–orbit coupling", "program": "dft", "known_error": "In our tests on 11 semiconductors with no atom heavier than tellurium, r²SCAN's split-off energies were typically 5% under the measured ones (in Carrier and Wei, arXiv:cond-mat/0403409), while its gaps are usually too narrow, and its spin splittings have had only one test against measurement (Sakano et al., arXiv:1205.3005)."}, "notes": ["The bands, and so the gap, were made self-consistent with spin–orbit coupling, with no atom moved.", "Coordinates of k are in the reciprocal axes of the conventional cell.", "The remaining notes are on the crystal's structure and ground state.", "The gap in r²SCAN+rVV10 is typically 20 to 30% too narrow, by our tests."], "values": {"r²SCAN_gap_without_the_coupling_eV": 1.72, "r²SCAN_gap_with_the_coupling_eV": 1.69, "valence_top_at": "zone-boundary point k = (0.5, 0.5, −0.5)", "conduction_bottom_at": "near k = (0.48, 0.52, −0.46)", "valence_spin_splitting_meV": 0, "valence_spin_splitting_coefficient_α_eV_Å": 0.12, "conduction_spin_splitting_meV": 6, "conduction_spin_splitting_coefficient_α_eV_Å": 0.11}, "structure": {"cell": {"a": 12.26, "b": 9.383, "c": 8.591, "beta": 134.21}, "sites": [["Ca", "2a", 0, 0, 0], ["Ca", "2b", 0, 0.1527, 0.5], ["Sb", "4c", 0.0034, 0.4958, 0.7312], ["Sb", "4c", 0.2135, 0.8089, 0.6983], ["S", "4c", 0.0356, 0.8762, 0.7305], ["S", "4c", 0.0602, 0.2479, 0.8652], ["S", "4c", 0.1932, 0.4167, 0.6494], ["S", "4c", 0.193, 0.5497, 0.2411]], "relaxed_in": "r²SCAN+rVV10", "starting_structure": "a calculated one from the Alexandria database"}, "ground_state": {"method": "r²SCAN+rVV10", "program": "dft", "energy_above_hull_meV_per_atom": 69, "magnetic_order": "none"}, "notes_on_the_results": {"notes": ["Without the coupling, neither edge is a threefold level that lies clear of the other bands, so no split-off energy is given.", "Spins at the valence edge: the band's two branches lie within 1 meV of each other. Near the zone-boundary point k = (0.5, 0.5, −0.5) they part by 2αk, with a linear coefficient α of 0.12 eV Å roughly along [2 −1 −2] and next to nothing across it. The spins keep mostly to one axis, roughly along [1 0 2]. Their component along it makes up 95% of their squared length, with each direction of k weighted by its splitting squared. Rashba's pattern makes up 58% of the spins' squared length, with the same weights.", "Spins at the conduction edge: the band's two branches lie 6.2 meV apart. The edge lies 0.037 Å⁻¹ from the zone-boundary point k = (0.5, 0.5, −0.5), where time reversal makes them meet, and 1.6 meV lower than the band there. Near that point they part by 2αk, with a linear coefficient α of 0.11 eV Å roughly along [2 −2 3], 0.08 roughly along [3 3 1], and next to nothing at right angles to both. The spins point towards the point or away from it, in a radial pattern, one way where k lies roughly along [3 −1 0] and the other way where it lies across that. Their component along any one axis makes up at most 66% of their squared length, with each direction of k weighted by its splitting squared. The points that are equivalent to it, or nearly, have other axes, and over them all the share is 58%. Rashba's pattern makes up 13% of the spins' squared length, with the same weights.", "The remaining notes are on the crystal's structure and ground state.", "The crystal's relaxation began in space group P1 with 14 atoms in the primitive cell, and ended within 0.03 Å of the higher symmetry of space group C2."]}, "run_times": {"this_property": ["r²SCAN single point (14 atoms, 3×3×3 k-mesh): 11 s on 4 vCPUs (AMD EPYC).", "r²SCAN single point (14 atoms, 5×5×5 k-mesh): 17 s on 16 vCPUs (AMD EPYC).", "r²SCAN single point with band energies, 2 runs (14 atoms, 3×3×3 k-mesh): 12 s (bands at 48 k-points) and 19 s (bands at 126 k-points) on 16 vCPUs (AMD EPYC).", "r²SCAN+SOC single point with band energies (14 atoms, 3×3×3 k-mesh, with a search for the band edges over many further k-points): 70 s on 16 vCPUs (AMD EPYC).", "Together these used 32 vCPU-minutes."]}}